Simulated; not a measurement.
{"formula": "TiMoFe4", "space_group": "F-43m", "property": "optical response and colour of a metal", "method": {"name": "r²SCAN", "program": "dft", "known_error": "In our tests on 21 metals, its reflectance near 633 nm missed the measured one by 4 percentage points in the median, but by 19 to 28 in copper, TiN and AuAl₂, and in an earlier test by 38 in VN."}, "notes": ["The spectrum is that of independent particles, without local fields or spin–orbit coupling. The free electrons' damping isn't calculated, but taken as 0.1 eV. The transitions between bands are smeared by 0.1 eV, and their lifetimes, which would smooth peaks and dips, are left out.", "A reflectance is a flat surface's at normal incidence, and the colour is that of its mirror reflection in daylight. They and ε are means over polarisations. The film is free-standing and has that mean ε, and the sunlight is AM1.5G. The sphere is far smaller than the wavelength, and a value for a range is a mean over photon energy.", "These are the figures of the magnetic order that is given, and can change much with that order. The plasma energy and colour can be far off if the moments are false.", "The lowest plasmon is taken as the first energy at which ε₁ rises through zero with an ε₂ under 2, or under 5 if that zero is sharp. The strongest peak of energy loss can lie far higher. Over 8 eV ε₁ often grazes zero, so the plasmon can be many eV wide, and another zero could have counted. Its energy hasn't been tested against measurement.", "The remaining notes are on the crystal's structure and ground state.", "r²SCAN puts the magnetic metals Cr, Fe and Co too low in energy beside many of their compounds, so one that has been made can seem unstable, most of all where that element is among its competing phases.", "r²SCAN can give a metal moments that are too large, or that the real one lacks, and can choose the wrong order."], "values": {"unscreened_plasma_energy_of_free_electrons_eV": 3.29, "lowest_plasmon_eV": 9.66, "interband_onset_eV": null, "reflectance_percent": {"450 nm": 57, "550 nm": 61, "633 nm": 61, "650 nm": 61}, "permittivity_at_633_nm": {"ε1": 0.06, "ε2": 32}, "interband_ε2": {"0.5 eV": 36, "0.75 eV": 63, "1 eV": 73, "1.25 eV": 44, "1.5 eV": 35, "2 eV": 31, "3 eV": 19, "5 eV": 8.4}, "colour_CIELAB": {"L*": 82, "a*": -1, "b*": 4, "C*": 4}, "sunlight_absorbed_by_an_opaque_piece_percent": 38, "daylight_through_a_10_nm_film_percent": 15, "absorption_of_a_small_sphere_in_water_um2_per_um3": {"400 to 700 nm": 11, "700 to 1350 nm": 3.4}, "mean_interband_ε2_from_800_to_2500_nm": 52}, "structure": {"cell": {"a": 6.801}, "sites": [["Ti", "4a", 0, 0, 0], ["Mo", "4c", 0.25, 0.25, 0.25], ["Fe", "16e", 0.6247, 0.6247, 0.6247]], "relaxed_in": "r²SCAN", "starting_structure": "a calculated one from the Alexandria database"}, "ground_state": {"method": "r²SCAN", "program": "dft", "energy_above_hull_meV_per_atom": 123, "magnetic_order": "ferromagnetic"}, "notes_on_the_results": {"notes": ["The mean ε₁ first rises through zero at 0.43 eV, but with an ε₂ of 50 that is too damped to count as a plasmon. The lowest zero that is sharp, or has little loss, is the plasmon at 9.66 eV.", "Up to 8 eV, the mean ε₂ of the transitions between bands has a local peak of 72 at 0.9 eV. It is already over 1 at 0.3 eV, the lowest energy that is looked at, so no onset is given. A clear window, in which it stays under 1 just above the plasmon, is looked for only where the plasmon lies under 5 eV.", "The absorption of a small sphere of it in water has no strong, clear peak between 0.5 and 5 eV, but rises to 46 μm² per μm³ by 5 eV. The sphere's plasmon needs ε₁ near −3.5 and a small ε₂."]}, "run_times": {"this_property": ["r²SCAN single point with independent-particle optics (6 atoms, 10×10×10 k-mesh, 107 bands, k·p interpolation between the k-points, spin-polarised): 88 s on 4 vCPUs (AMD EPYC)."]}}